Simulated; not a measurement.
{"formula": "Cd5TeS4", "space_group": "I-4m2", "property": "dielectric response", "method": {"name": "r²SCAN perturbation theory for the field, and r²SCAN+rVV10 finite displacements for the vibrations, at 0 K", "program": "dft", "known_error": "In our tests against measurements, in r²SCAN, electronic permittivities of main-group and closed-shell compounds were typically 4% too high (65 crystals), and static ones under 20 were 4% off (85, mostly measured at room temperature)."}, "notes": ["In our tests on crystals that have gaps under 1.5 eV and no Pb or Bi, the electronic permittivity was up to 40% off.", "The indices and the reflectance, at normal incidence, hold well below the gap and above the vibrations, and the polarisability is by Clausius and Mossotti's relation. A single permittivity is a mean over directions, and the single index and the reflectance follow from the mean electronic permittivity. The principal indices are listed lowest first, and the birefringence is their spread.", "Tensors have x along a and y in the plane of a and b, and a Born tensor is that of the atom at its site's listed position, with a row for each direction of the field. An element's sites are numbered in the structure's order.", "The listed frequencies are harmonic, at Γ and transverse, with each degenerate set given once. Stability away from Γ wasn't calculated.", "The static permittivity is for a cell that keeps its shape, so it leaves out any part from a piezoelectric strain.", "The values leave out spin–orbit coupling.", "The remaining notes are on the crystal's structure and ground state.", "Without spin–orbit coupling, a narrow gap in r²SCAN+rVV10 of a compound of Sb, Te, Hg or Tl can be too wide as well as too narrow.", "With spin–orbit coupling a gap in r²SCAN+rVV10 is usually too narrow, so it needn't be nearer the real one than the gap without."], "caution": "Some of these results are doubtful; see the notes after them.", "values": {"static_permittivity": 9.55, "electronic_permittivity": 6.03, "ionic_permittivity": 3.53, "refractive_index": 2.45, "principal_refractive_indices": [2.432, 2.466, 2.466], "birefringence": 0.034, "reflectance_below_the_gap": 0.177, "electronic_polarisability_Å3_per_formula_unit": 40.0, "static_permittivity_tensor": [[9.61, 0, 0], [0, 9.61, 0], [0, 0, 9.45]], "electronic_permittivity_tensor": [[6.08, 0, 0], [0, 6.08, 0], [0, 0, 5.92]], "born_charges_e": [{"site": "Cd1", "mean": 2.26, "tensor": [[2.25, 0, 0], [0, 2.25, 0], [0, 0, 2.29]]}, {"site": "Cd2", "mean": 2.12, "tensor": [[2.16, 0, 0], [0, 2.15, 0], [0, 0, 2.06]]}, {"site": "Cd3", "mean": 2.26, "tensor": [[2.27, 0, 0], [0, 2.23, 0], [0, 0, 2.27]]}, {"site": "Te", "mean": -1.8, "tensor": [[-1.75, 0, 0], [0, -1.75, 0], [0, 0, -1.91]]}, {"site": "S1", "mean": -2.27, "tensor": [[-2.26, 0, 0], [0, -2.26, 0], [0, 0, -2.29]]}, {"site": "S2", "mean": -2.34, "tensor": [[-2.42, 0, 0], [0, -2.37, 0], [0, 0, -2.23]]}], "infrared_active_frequencies_cm-1": [28, 41, 48, 54, 73, 129, 149, 169, 232, 236, 247, 262, 275, 279], "permittivity_that_each_adds": [0.04, 0.0, 0.0, 0.0, 0.01, 0.01, 0.49, 0.34, 0.82, 1.75, 0.06, 0.01, 0.0, 0.0], "other_optical_frequencies_cm-1": [82, 136, 278, 280], "highest_polar_longitudinal_frequency_cm-1": 287}, "structure": {"cell": {"a": 4.256, "c": 29.538}, "sites": [["Cd", "2a", 0, 0, 0], ["Cd", "4e", 0, 0, 0.1896], ["Cd", "4e", 0, 0, 0.4056], ["Te", "2c", 0, 0.5, 0.25], ["S", "4f", 0, 0.5, 0.0472], ["S", "4f", 0, 0.5, 0.6418]], "relaxed_in": "r²SCAN+rVV10", "starting_structure": "a calculated one from the Materials Project"}, "ground_state": {"method": "r²SCAN+rVV10", "program": "dft", "energy_above_hull_meV_per_atom": 23, "magnetic_order": "none"}, "notes_on_the_results": {"notes": ["The least direct gap is only 0.94 eV in r²SCAN, whose gaps are usually too narrow, so the electronic permittivity and the figures that follow from it may be too large. In our tests r²SCAN's ε∞ was 7% above measurement in GaAs, but 29% in Cu₂O, whose band edge has d states.", "Of the 3.53 that the ions add to the mean permittivity, 1.75 comes from the vibration at 236 cm⁻¹ (kinetic energy 79% S and 20% Cd), 0.82 from that at 232 cm⁻¹ (80% S and 17% Cd) and 0.49 from that at 149 cm⁻¹ (52% Te and 48% Cd). The polar vibrations' mean frequency, weighted by what each adds and taken over inverse squares, is 206 cm⁻¹. That leaves out those under 149 cm⁻¹, which together add only 0.07.", "The lowest optical vibration's kinetic energy is 68% Cd and 24% Te, and the highest one's 84% S and 16% Cd.", "The remaining notes are on the crystal's structure and ground state.", "Learned potentials relaxed some other structures of this formula and put them higher, and DFT didn't calculate them, so one may still be lower."]}, "run_times": {"this_property": ["r²SCAN+rVV10 finite-difference Γ-point phonons with their ground state (10 atoms, 100 k-points): 87 s on 16 vCPUs (AMD EPYC).", "r²SCAN DFPT permittivity and Born charges with their ground state (10 atoms, 100 k-points, 675-point k-mesh for the density and further k-points of its own for the field's response): 73 s on 16 vCPUs (AMD EPYC).", "Together these used 43 vCPU-minutes."]}}